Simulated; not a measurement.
{"formula": "Y6PdBr10", "space_group": "P-1", "property": "Seebeck coefficient against doping and temperature", "of": {"carriers": "electrons"}, "method": {"name": "Boltzmann equation at a constant relaxation time, on HSE06's bands with spin–orbit coupling, as our own script fitted them to its levels and r²SCAN's", "program": "The DFT code and BoltzTraP2 26.3.1", "known_error": "In our tests on 16 doped crystals with gaps under 1 eV in r²SCAN, it missed 66 measured coefficients by 20 μV/K in the median, and nine in ten by under 70. Our checks add no k-points between the lines that a note describes, so a value can occasionally be off by several times what they show, above all where many bands cross near an edge, as in a supercell."}, "notes": ["Each mass is that of one parabolic band with as many electrons and the same conductivity or Seebeck coefficient. Those are of the electrons alone, and count the undoped crystal's own among them.", "The values without an axis are for grains of all orientations side by side. In so low a symmetry the axes are the conductivity's principal ones, which are found anew at each doping and temperature.", "While one sign of carrier conducts, the coefficient depends on how the relaxation time changes with energy, and not on its length. The second set of values has scattering in proportion to the density of states, which in doped crystals missed measurements by more, nearly always falling short, and sometimes had the wrong sign.", "The highest power factor is sought among the dopings of 10¹⁷ to 10²¹ per cm³ that give the coefficient the carriers' own sign, and leave the Fermi level within 0.5 eV of the gap.", "Doping only moves the Fermi level in the static crystal's bands, which is crude at 10²¹ per cm³. Phonon drag and polarons are left out, and whether the crystal can be so doped or so heated isn't calculated."], "caution": "Some of these results are doubtful; see the notes after them.", "structure": {"cell": {"a": 7.213, "b": 9.058, "c": 9.062, "alpha": 108.76, "beta": 97.17, "gamma": 106.13}, "sites": [["Y", "2i", 0.0227, 0.6912, 0.9009], ["Y", "2i", 0.1254, 0.0423, 0.7455], ["Y", "2i", 0.3742, 0.1437, 0.1847], ["Pd", "1a", 0, 0, 0], ["Br", "2i", 0.0898, 0.371, 0.8206], ["Br", "2i", 0.2016, 0.7288, 0.637], ["Br", "2i", 0.2673, 0.084, 0.4645], ["Br", "2i", 0.373, 0.4702, 0.2781], ["Br", "2i", 0.4479, 0.8182, 0.0881]], "relaxed_in": "r²SCAN+rVV10", "starting_structure": "a calculated one from the Materials Project"}, "values": {"net_doping_per_cm3": [1e+18, 1e+19, 1e+20, 1e+21], "seebeck_coefficient_microvolt_per_K": {"300 K": [-498, -306, -152, -46], "600 K": [-613, -426, -239, -81], "900 K": [-338, -448, -286, -106]}, "seebeck_coefficient_with_scattering_by_density_of_states_microvolt_per_K": {"300 K": [-411, -218, -65, -21], "600 K": [-519, -329, -150, -42], "900 K": [-345, -376, -209, -62]}, "seebeck_coefficient_by_axis_microvolt_per_K": {"best conducting": {"300 K": [-487, -294, -140, -49], "600 K": [-604, -413, -228, -86], "900 K": [-374, -450, -280, -112]}, "second": {"300 K": [-492, -300, -149, -46], "600 K": [-614, -427, -243, -80], "900 K": [-310, -452, -292, -105]}, "third": {"300 K": [-573, -379, -197, -42], "600 K": [-633, -456, -256, -71], "900 K": [-318, -436, -285, -94]}}, "conductivity_over_relaxation_time_1e18_per_ohm_m_s": {"300 K": [0.045, 0.44, 4.2, 30], "600 K": [0.039, 0.38, 3.6, 28], "900 K": [0.13, 0.35, 3.1, 25]}, "conductivity_over_relaxation_time_by_axis_1e18_per_ohm_m_s": {"best conducting": {"300 K": [0.071, 0.7, 6.1, 40], "600 K": [0.055, 0.53, 5.0, 37], "900 K": [0.16, 0.47, 4.2, 33]}, "second": {"300 K": [0.048, 0.48, 4.3, 33], "600 K": [0.04, 0.39, 3.8, 30], "900 K": [0.14, 0.37, 3.3, 27]}, "third": {"300 K": [0.015, 0.16, 2.1, 18], "600 K": [0.021, 0.21, 2.1, 16], "900 K": [0.082, 0.21, 1.8, 14]}}, "undoped_seebeck_coefficient_microvolt_per_K": {"600 K": -296, "900 K": -276}, "undoped_seebeck_coefficient_with_scattering_by_density_of_states_microvolt_per_K": {"600 K": -402, "900 K": -307}, "undoped_seebeck_coefficient_by_axis_microvolt_per_K": {"best conducting": {"600 K": -306, "900 K": -272}, "second": {"600 K": -274, "900 K": -279}, "third": {"600 K": -314, "900 K": -281}}, "undoped_conductivity_over_relaxation_time_1e18_per_ohm_m_s": {"600 K": 0.0061, "900 K": 0.12}, "undoped_conductivity_over_relaxation_time_by_axis_1e18_per_ohm_m_s": {"best conducting": {"600 K": 0.0077, "900 K": 0.15}, "second": {"600 K": 0.0066, "900 K": 0.13}, "third": {"600 K": 0.004, "900 K": 0.074}}, "undoped_carriers_of_each_sign_per_cm3": {"600 K": 1.1e+17, "900 K": 2.7e+18}, "fermi_level_above_the_conduction_band_bottom_eV": {"300 K": [-0.08, -0.02, 0.07, 0.23], "600 K": [-0.23, -0.11, 0.02, 0.22], "900 K": [-0.32, -0.23, -0.05, 0.2]}, "conductivity_mass_in_electron_masses": {"300 K": [0.63, 0.63, 0.68, 0.93], "600 K": [0.74, 0.75, 0.78, 1.0], "900 K": [0.88, 0.88, 0.91, 1.1]}, "seebeck_mass_in_electron_masses": {"300 K": [1.0, 1.1, 1.3, 1.6], "600 K": [1.4, 1.4, 1.4, 1.4], "900 K": [1.4, 1.4, 1.4, 1.3]}, "highest_power_factor_over_relaxation_time_1e10_W_per_m_K2_s": {"300 K": 11, "600 K": 26, "900 K": 35}, "doping_at_that_power_factor_per_cm3": {"300 K": 2e+20, "600 K": 3e+20, "900 K": 4e+20}, "seebeck_coefficient_at_that_power_factor_microvolt_per_K": {"300 K": -111, "600 K": -153, "900 K": -173}, "gap_of_these_bands_eV": 0.72}, "ground_state": {"method": "r²SCAN+rVV10", "program": "dft", "energy_above_hull_meV_per_atom": 14, "magnetic_order": "none"}, "notes_on_the_results": {"notes": ["The bands are r²SCAN's, corrected by a fit to HSE06's own levels at 36 k-points. Near the edges the fit misses a point that is left out of it by about 2 meV, on average.", "The bands have a gap of 0.72 eV, against a gap of 0.45 eV in r²SCAN with spin–orbit coupling. HSE06 was made self-consistent on a thin k-mesh, which can widen a narrow gap by about 0.05 eV.", "Within 0.3 eV of their bottom, the conduction bands have minima at the zone-boundary point k = (0.5, −0.5, 0) (one valley), at the zone-boundary point k = (0, 0, 0.5) (one valley, 0.07 eV higher), at the zone-boundary point k = (0.5, −0.5, 0.5) (one valley, 0.08 eV higher) and at a point near k = (0.57, −0.4, 0.12) (2 valleys, 0.21 eV higher). Here k is in the reciprocal axes of the conventional cell. Valleys with a barrier of under 15 meV between them count as one. Where two bands cross, the interpolation can make the crossing look like a valley.", "The sums count the calculated bands' states within 1.2 eV of the band edges, with BoltzTraP2's limit on the Fermi function's argument (fd._FD_XMAX) set to 60. For the second set, our script finds the mean squared velocity at each energy in bins of 0.005 meV, on up to eight randomly shifted k-meshes.", "BoltzTraP2 interpolated the bands from 1,252 k-points that symmetry leaves distinct, and misses further points near the edges by about 1 meV. The crystal's lattice planes lie up to 8.3 Å apart, so each k-point near a band edge was put on a line of 16 across the zone, at right angles to those planes. As a check, the sums were repeated with lines of half as many, and with a Fourier series that is smoother from one line to the next, each time with other random shifts. That changes the given tables of Seebeck coefficients and conductivities by 2% or less, with a coefficient's size taken as at least 86 μV/K and at most 500.", "The undoped crystal's own electrons and holes change the coefficient by 10 μV/K or more up to 10¹⁹ per cm³ at 900 K, and the second set's often at heavier doping and lower temperature too. Those values hang on the gap, and on giving electrons and holes the same relaxation time.", "The undoped values hang on the gap, and the coefficient above all on the assumption that electrons and holes have the same relaxation time. At 300 K so few carriers cross the gap that they aren't given.", "The remaining notes are on the crystal's structure and ground state.", "In r²SCAN+rVV10, a gap as narrow as this crystal's is often half the real one, or less."]}, "run_times": {"this_property": ["r²SCAN single point, 2 runs (17 atoms): 11 s (36 k-points) and 14 s (80 k-points) on 16 vCPUs (AMD EPYC).", "r²SCAN single point with band energies, 3 runs (17 atoms, 48 k-points): from 14 s (bands at 15 k-points) to 25 s (bands at 155 k-points) on 16 vCPUs (AMD EPYC), summing to 56 s.", "r²SCAN+SOC single point with band energies, 8 runs (17 atoms, 36 k-points): from 21 s (bands at 6 k-points) to 2.7 min (bands at 86 k-points) on 16 vCPUs (Intel Xeon), summing to 11 min.", "Gaussian-process model of a hybrid's correction to the bands, 3 runs: 2 to 3 s each on 4 vCPUs (Intel Xeon), summing to 7 s.", "HSE06+SOC single point with band energies, 2 runs (17 atoms, 8 k-points, light settings): 2.5 min (bands at 12 k-points) and 3.1 min (bands at 18 k-points) on 32 vCPUs (Intel Xeon).", "r²SCAN+SOC single point with band energies, 9 runs (17 atoms, 36 k-points): from 96 s to 4.0 min (both of those: bands at 92 k-points) on 16 vCPUs (Intel Xeon), summing to 23 min.", "BoltzTraP2, band interpolation and Boltzmann transport, 3 runs (17 atoms, 8 bands): from 9 s to 9 s (both of those: 1,252 irreducible k-points) on 4 vCPUs (AMD EPYC), summing to 27 s.", "BoltzTraP2, band interpolation and search for valleys (17 atoms, 8 bands, 432 irreducible k-points): 3 s on 4 vCPUs (AMD EPYC).", "Together these used 13 vCPU-hours."]}}